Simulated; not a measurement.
{"material": "amorphous SiO₂/largely crystalline HfO₂ with an oxide layer of Mg", "family": "dipole layers between amorphous silica and largely crystalline hafnia", "design": {"dopant": "Mg", "codopant": null, "share": 50}, "added_cations_1e14_per_cm2": {"Mg": 7.26}, "method": "Learned potentials made this structure. NEP89 quenched the two films, and PET-MAD relaxed them, and then, with every mass set to 25 u, melted the middle of the stack at 5000 K, held it at 3200 K for 4.5 ps, cooled it to 1400 K in 9 ps and then to 100 K, and relaxed it. r²SCAN at 500 eV (PAW, Γ point, dipole correction) then relaxed it for up to 12 steps, towards 0.12 eV/Å. Atoms tagged 0 stayed where the potentials put them, and those tagged 2 moved as one body. A threshold shift is the vacuum step of a blank, which is the same stack with a layer of HfO₂, less this stack's.", "check_against_measurements": "This method missed its check: for six elements, differences between mean shifts were 0.32 V off, where 0.25 was allowed and predicting no change gives 0.44. That supports a large change's direction, and not its size. The other quantities are unchecked.", "limits": "There is no silicon channel, gate metal or fixed charge, and the layer was put at the interface by hand. The potentials have no explicit long-range electrostatics. PET-MAD's energies favour large dipoles more than r²SCAN's do, so it probably exaggerates differences between layers. The slab's free faces can set its gap.", "note": "This is one small glass. Its step scatters by about 0.8 V from glass to glass, so only the mean of many is a prediction. A state's shares are as the DFT code divides it among the atoms, and another division would give other shares.", "caution": "Some of these results are doubtful; see the notes after them.", "zero_of_the_shifts": "The blank only adds HfO₂ to HfO₂, which should shift nothing, yet its vacuum step lies 0.26 ± 0.05 V from that of the stack with no layer, for an unknown cause. So the zero of these shifts is unsure by about that much, and those from the blank were mostly more negative than the measured ones.", "threshold_shift_of_all_cells_V": {"mean": -0.404, "standard_error": 0.085, "cells": 128, "mean_from_the_stack_with_no_layer": -0.139}, "r2SCAN": {"vacuum_step_hafnia_less_silica_eV": -0.886, "slab_gap_eV": 4.166, "highest_filled_state_shares": {"O": 0.95, "Si": 0.0, "Hf": 0.04, "Mg": 0.0}, "lowest_empty_state_shares": {"O": 0.48, "Si": 0.01, "Hf": 0.48, "Mg": 0.02}, "threshold_shift_V": -0.343, "largest_force_left_eV_per_angstrom": 0.119, "dopants": {"Mg": {"effective_coordination_number": 4.42, "oxygen_bond_angstrom": 2.049, "share_of_its_oxygens_on_Si": 0.46, "share_of_its_oxygens_on_Hf": 0.65}}, "Si_O_Si_bridges": 42, "oxygens_on_one_Si": 12, "O_O_bonds": 0}, "structure_from_the_learned_potentials": {"cell_angstrom": [10.5, 10.5, 28.0], "elements": "O Si O O Si Si O O O O O Si O Si O Si O O Si O O O O Si Si O Si O Si O Si O O O Si Si O O Si O O O Si O Si O Si Si Si O O O Si Si O O O Si O O O O O O O Si O O O O O O O O O Hf Hf O O O O O O O O Hf O O O O O O O Hf O O O O O O Hf Hf O O O O Hf O Hf Hf O O O Hf Hf O O O O Hf O O O Hf O Hf O O O Hf Hf Hf O Hf O Hf O Hf Hf Hf Hf O O Hf O Mg Mg Mg Mg O O O Mg O O Mg Mg O O Mg", "tags": "1000001100100110001011011011110010101011100100010011000011100010000010102122111222221221122212122111122111111221111212211121222222222211112211111111111111111111", "positions_angstrom": [[8.317, 9.504, 9.579], [5.124, 1.172, 6.178], [5.323, 3.706, 8.516], [8.865, 1.651, 5.881], [7.66, 2.62, 6.4], [10.136, 1.412, 6.852], [6.76, 2.395, 15.234], [6.024, 9.76, 11.159], [8.237, 4.099, 6.148], [4.528, 6.225, 8.522], [10.335, 8.605, 12.159], [8.641, 9.618, 8.008], [7.549, 8.554, 5.157], [5.26, 0.697, 11.156], [3.828, 0.445, 10.414], [0.167, 6.698, 8.542], [8.772, 8.165, 7.306], [3.753, 8.69, 8.984], [2.908, 10.046, 9.406], [9.89, 0.076, 7.73], [0.448, 4.116, 10.269], [5.188, 1.307, 12.645], [0.75, 8.021, 7.746], [9.517, 7.328, 11.443], [0.992, 9.786, 11.802], [2.434, 0.303, 8.042], [7.129, 8.838, 10.463], [0.29, 0.698, 12.155], [2.003, 3.562, 10.643], [3.207, 4.321, 9.859], [5.025, 7.752, 8.567], [9.002, 6.321, 5.338], [6.103, 1.75, 10.226], [10.246, 2.674, 7.88], [2.457, 8.259, 13.925], [6.013, 2.256, 8.713], [8.872, 7.837, 14.866], [3.163, 4.462, 7.119], [0.085, 2.684, 9.497], [2.355, 3.476, 12.21], [8.229, 0.246, 12.143], [3.552, 1.296, 5.798], [1.809, 5.321, 6.817], [2.172, 9.449, 12.852], [9.44, 5.14, 6.366], [1.423, 5.681, 8.37], [2.34, 0.419, 6.432], [0.394, 4.466, 15.921], [8.935, 7.883, 5.698], [7.305, 10.165, 7.284], [1.581, 9.642, 10.3], [8.765, 2.594, 12.819], [4.047, 4.688, 8.511], [1.264, 8.144, 6.197], [5.156, 1.198, 7.816], [0.493, 4.634, 6.096], [6.28, 7.798, 9.577], [9.298, 1.403, 11.854], [9.418, 1.906, 10.295], [9.471, 5.82, 7.844], [0.996, 1.225, 6.027], [10.416, 8.448, 5.294], [7.975, 7.954, 11.569], [2.024, 6.709, 5.95], [6.22, 2.295, 5.688], [6.49, 9.203, 6.236], [7.465, 2.416, 8.004], [5.609, 8.139, 7.091], [10.136, 7.13, 9.989], [2.268, 9.375, 5.91], [1.61, 2.133, 9.867], [5.518, 10.246, 5.501], [4.454, 5.073, 22.793], [0.485, 3.046, 16.78], [6.938, 10.322, 21.026], [8.413, 3.322, 22.412], [9.928, 6.795, 18.561], [0.661, 0.051, 17.118], [7.955, 6.486, 18.104], [1.688, 3.319, 21.027], [4.456, 8.571, 22.79], [6.935, 3.323, 21.03], [9.661, 3.331, 20.825], [4.456, 1.572, 22.79], [9.808, 5.321, 16.809], [5.823, 5.073, 21.32], [4.414, 10.324, 20.833], [3.988, 8.467, 14.406], [8.067, 3.095, 17.955], [1.688, 6.819, 21.029], [2.014, 1.567, 22.84], [9.708, 1.574, 22.779], [2.897, 4.606, 18.59], [0.575, 5.07, 21.312], [1.247, 6.807, 17.554], [7.268, 8.573, 22.841], [2.013, 5.067, 22.842], [5.741, 1.606, 19.108], [1.443, 8.425, 15.224], [0.149, 1.603, 19.158], [6.755, 1.779, 17.195], [0.578, 8.568, 21.31], [4.41, 6.824, 20.834], [2.758, 1.714, 15.062], [0.563, 8.643, 19.192], [10.449, 4.72, 14.404], [5.732, 4.19, 15.311], [9.498, 8.554, 17.405], [7.908, 9.236, 16.256], [0.578, 1.568, 21.309], [7.269, 1.571, 22.84], [6.431, 7.84, 16.41], [7.674, 10.252, 14.655], [9.849, 10.294, 18.676], [3.004, 5.801, 17.148], [2.014, 8.57, 22.84], [5.012, 5.68, 16.661], [6.937, 6.822, 21.03], [1.691, 10.32, 21.024], [2.07, 1.493, 16.8], [3.115, 1.812, 18.431], [3.21, 10.098, 17.112], [9.707, 5.074, 22.786], [9.838, 3.352, 18.602], [9.708, 8.571, 22.781], [8.414, 6.82, 22.414], [4.408, 3.328, 20.835], [9.661, 6.823, 20.825], [7.266, 5.072, 22.843], [3.159, 3.318, 22.419], [8.415, 10.321, 22.41], [5.826, 1.572, 21.319], [9.664, 10.323, 20.825], [3.161, 10.318, 22.416], [2.003, 6.788, 13.416], [4.388, 3.313, 18.812], [8.271, 0.323, 17.619], [6.012, 6.772, 18.329], [3.16, 6.818, 22.419], [5.826, 8.573, 21.318], [1.626, 8.742, 17.192], [5.655, 5.021, 19.228], [0.155, 5.046, 19.249], [4.699, 8.944, 16.171], [4.278, 4.113, 14.047], [2.47, 4.883, 13.652], [0.02, 6.856, 14.093], [8.17, 6.265, 15.956], [3.624, 2.312, 13.42], [5.695, 8.576, 19.118], [5.889, 10.416, 16.766], [3.604, 7.744, 17.377], [7.149, 1.344, 13.591], [1.991, 4.871, 15.706], [5.195, 3.106, 17.0], [4.6, 10.46, 18.826], [8.81, 4.463, 13.36], [7.38, 5.082, 14.651], [9.556, 6.121, 12.452], [8.485, 9.154, 13.284]]}, "structure_after_r2SCAN": {"cell_angstrom": [10.5, 10.5, 28.0], "elements": "O Si O O Si Si O O O O O Si O Si O Si O O Si O O O O Si Si O Si O Si O Si O O O Si Si O O Si O O O Si O Si O Si Si Si O O O Si Si O O O Si O O O O O O O Si O O O O O O O O O Hf Hf O O O O O O O O Hf O O O O O O O Hf O O O O O O Hf Hf O O O O Hf O Hf Hf O O O Hf Hf O O O O Hf O O O Hf O Hf O O O Hf Hf Hf O Hf O Hf O Hf Hf Hf Hf O O Hf O Mg Mg Mg Mg O O O Mg O O Mg Mg O O Mg", "tags": "1000001100100110001011011011110010101011100100010011000011100010000010102122111222221221122212122111122111111221111212211121222222222211112211111111111111111111", "positions_angstrom": [[8.334, 9.482, 9.574], [5.124, 1.172, 6.178], [5.323, 3.706, 8.516], [8.865, 1.651, 5.881], [7.66, 2.62, 6.4], [10.136, 1.412, 6.852], [6.981, 2.406, 15.095], [6.061, 9.728, 11.154], [8.237, 4.099, 6.148], [4.528, 6.225, 8.522], [10.425, 8.587, 12.144], [8.641, 9.618, 8.008], [7.549, 8.554, 5.157], [5.309, 0.664, 11.14], [3.868, 0.437, 10.408], [0.167, 6.698, 8.542], [8.772, 8.165, 7.306], [3.753, 8.69, 8.984], [2.932, 10.052, 9.4], [9.89, 0.076, 7.73], [0.478, 4.07, 10.291], [5.291, 1.269, 12.625], [0.75, 8.021, 7.746], [9.579, 7.319, 11.441], [1.081, 9.768, 11.795], [2.434, 0.303, 8.042], [7.166, 8.802, 10.466], [0.372, 0.671, 12.153], [2.046, 3.534, 10.632], [3.215, 4.343, 9.856], [5.025, 7.752, 8.567], [9.002, 6.321, 5.338], [6.134, 1.732, 10.213], [10.246, 2.674, 7.88], [2.652, 8.242, 13.833], [6.013, 2.256, 8.713], [9.101, 7.842, 14.801], [3.163, 4.462, 7.119], [0.138, 2.654, 9.48], [2.454, 3.437, 12.18], [8.311, 0.194, 12.074], [3.552, 1.296, 5.798], [1.809, 5.321, 6.817], [2.296, 9.462, 12.807], [9.44, 5.14, 6.366], [1.423, 5.681, 8.37], [2.34, 0.419, 6.432], [0.676, 4.469, 15.793], [8.935, 7.883, 5.698], [7.305, 10.165, 7.284], [1.61, 9.632, 10.276], [8.874, 2.559, 12.738], [4.047, 4.688, 8.511], [1.264, 8.144, 6.197], [5.156, 1.198, 7.816], [0.493, 4.634, 6.096], [6.29, 7.782, 9.576], [9.387, 1.349, 11.803], [9.5, 1.814, 10.239], [9.471, 5.82, 7.844], [0.996, 1.225, 6.027], [10.416, 8.448, 5.294], [8.035, 7.929, 11.568], [2.024, 6.709, 5.95], [6.22, 2.295, 5.688], [6.49, 9.203, 6.236], [7.465, 2.416, 8.004], [5.609, 8.139, 7.091], [10.15, 7.145, 9.974], [2.268, 9.375, 5.91], [1.678, 2.126, 9.817], [5.518, 10.246, 5.501], [4.804, 5.088, 22.662], [0.799, 3.075, 16.681], [7.288, 10.337, 20.894], [8.763, 3.338, 22.281], [10.205, 6.792, 18.446], [0.928, 0.033, 16.994], [8.221, 6.47, 17.975], [2.038, 3.334, 20.895], [4.806, 8.586, 22.658], [7.285, 3.338, 20.898], [10.011, 3.346, 20.694], [4.806, 1.587, 22.659], [10.114, 5.364, 16.666], [6.173, 5.088, 21.188], [4.764, 10.339, 20.701], [4.19, 8.439, 14.293], [8.416, 3.089, 17.765], [2.038, 6.834, 20.897], [2.364, 1.582, 22.709], [10.058, 1.59, 22.647], [3.163, 4.528, 18.391], [0.925, 5.085, 21.18], [1.539, 6.804, 17.473], [7.618, 8.589, 22.71], [2.363, 5.082, 22.71], [6.106, 1.636, 18.981], [1.652, 8.35, 15.141], [0.494, 1.611, 19.014], [7.062, 1.796, 17.05], [0.928, 8.583, 21.178], [4.76, 6.84, 20.703], [3.047, 1.804, 15.068], [0.888, 8.671, 19.058], [10.69, 4.654, 14.278], [5.957, 4.202, 15.181], [9.729, 8.554, 17.353], [8.143, 9.234, 16.205], [0.928, 1.584, 21.177], [7.619, 1.586, 22.708], [6.664, 7.844, 16.291], [7.918, 10.287, 14.623], [10.138, 10.308, 18.552], [3.268, 5.804, 17.025], [2.364, 8.586, 22.709], [5.261, 5.687, 16.517], [7.287, 6.837, 20.899], [2.041, 10.335, 20.892], [2.348, 1.491, 16.774], [3.484, 1.741, 18.364], [3.46, 10.097, 16.944], [10.057, 5.09, 22.654], [10.156, 3.359, 18.492], [10.058, 8.586, 22.65], [8.764, 6.836, 22.282], [4.758, 3.343, 20.704], [10.011, 6.838, 20.693], [7.616, 5.087, 22.712], [3.509, 3.333, 22.288], [8.765, 10.336, 22.279], [6.176, 1.587, 21.187], [10.014, 10.338, 20.693], [3.511, 10.334, 22.285], [2.206, 6.796, 13.252], [4.701, 3.31, 18.691], [8.545, 0.329, 17.514], [6.28, 6.783, 18.203], [3.51, 6.833, 22.288], [6.176, 8.588, 21.187], [1.916, 8.734, 17.104], [5.957, 5.026, 19.094], [0.459, 5.056, 19.123], [4.947, 8.955, 16.043], [4.522, 4.134, 13.886], [2.712, 4.908, 13.527], [0.237, 6.832, 14.023], [8.415, 6.26, 15.863], [3.792, 2.331, 13.373], [6.052, 8.601, 18.992], [6.127, 10.424, 16.68], [3.899, 7.752, 17.293], [7.283, 1.316, 13.514], [2.248, 4.938, 15.554], [5.514, 3.136, 16.892], [4.949, 10.493, 18.69], [9.013, 4.414, 13.296], [7.617, 5.083, 14.57], [9.68, 6.105, 12.425], [8.661, 9.148, 13.266]]}, "notes_on_the_results": {"known_limit": "The melt's height was fixed by an assumed volume for each oxide, mostly near its crystal's, so the added thickness largely repeats that input, and says little about which volumes suit a glass. Also, the blank's own HfO₂ opens about two Si–O–Si bridges a cell, and leaves about four more oxygens on one Si, so a gain in bridges against the blank needn't mean that a layer makes any. "}, "run_times": ["melt and quench of 2 cells with the learned potential PET-MAD, 64 runs (160 atoms): 1,959 to 4,689 s each on 4 vCPUs (AMD EPYC, Intel Xeon).", "r²SCAN relaxation, 128 runs (160 atoms): 95 to 532 s each on 16 vCPUs (AMD EPYC, Intel Xeon).", "HSE06 single point, 4 runs (160 atoms): 400 to 609 s each on 16 vCPUs (AMD EPYC, Intel Xeon)."]}